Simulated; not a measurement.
{"title": "HCOOH breaking the last Si–O back bond of (*O)SiF₃, on α-quartz SiO₂(0001) with 9.7 geminal silanols per nm² (after 1 HF)", "sort": "cleavage of the last back bond", "process": "chemical etching, by neutral molecules or atoms in a vacuum, with no ions, light or solvent", "equation": "(*O)SiF₃ + HCOOH(g) → *OH + SiF₃(OCHO)(g)", "notation": "A star marks an atom that is bound to the rest of the solid, a dot a dangling bond, and (g) one molecule or atom in the gas.", "surface": "α-quartz SiO₂(0001) with 9.7 geminal silanols per nm². On the reacting Si atom, F and F took the place of OH and OH. The surface had already been through (*O)₂SiF₂ + HF(g) → (*O)SiF₃ + *OH. Each earlier step gave the lowest such product that a search found, whatever its barrier.", "molecules": ["HCOOH, formic acid"], "series": [{"series": "A molecule breaks one of a surface atom's bonds (the proton's relay: none; the surface: α-quartz SiO₂(0001) with 9.7 geminal silanols per nm²; the site: 1; the bond: to *O (a back bond); the atom's end groups: F₃; the atom's bonds to the solid: 1; the earlier steps: 1 × HF)", "what_changes": "the etchant", "here": "HCOOH"}, {"series": "A molecule breaks one of a surface atom's bonds (the etchant: HCOOH; the proton's relay: none; the surface: α-quartz SiO₂(0001) with 9.7 geminal silanols per nm²; the site: 1; the atom's end groups at first: F₂; the kind of bond: one to the solid; the earlier steps' gas: HF)", "what_changes": "the number of earlier steps on that atom", "here": "1, (*O)SiF₃, bond to *O (a back bond)"}], "method": {"slab": "The slab was cut from the bulk crystal, with five planes of Si. Its lowest layers are held at the bulk's places, and their cut bonds are capped with OH. Its top was annealed with the learned potential PET-MAD-S 1.6, and r²SCAN+rVV10 then chose among several forms. For this record DFT relaxed all but the 56 held atoms of the slab's 147 (Si₃₅H₂₇O₈₂F₃), in a periodic cell of 12.88 by 12.88 Å at 120° (1.44 nm²) that is 27.5 Å high. The cell's sides and the held atoms' places were set beforehand, with our DFT code, another plane-wave PAW code.", "dft": "Plane-wave PAW DFT in VASP 6.6.1, with a cutoff of 500 eV, the Γ point alone, Gaussian smearing of 0.01 eV and a dipole correction. Each gas is one molecule in a box, at the same cutoff. The PAW datasets are VASP's C_GW_new, F_GW_new, H_GW, O_GW_new and Si, whose projectors are applied in real space on slabs. Structures were converged on r²SCAN+rVV10's own forces, to 0.03 eV/Å unless a doubt says otherwise, by our optimiser, in which a learned potential only chooses the next point. Each energy is then a single point from a fresh start, with its total moment held at a whole number. Where a closed shell on a slab had orbitals that polarise easily, or a narrow gap, a start with opposed moments was tried too, and a triplet if that won, if the gap was narrow or, in r²SCAN+rVV10, if one atom had filled and empty levels close together. A molecule with a small gap was tried at other total moments. Other methods began from r²SCAN+rVV10's moments, and on a slab kept an open shell's total. The lowest state is given, and that search can miss a lower one. The values in HSE06-D3(BJ), rev-vdW-DF2 and RPBE are such single points on r²SCAN+rVV10's structures, and not those methods' own minima or saddles. RPBE has no dispersion term, so can put a state that dispersion binds, as it does a large adsorbed molecule, far too high. Short launches in RPBE start each run, seed its spins, and print the charges of r²SCAN+rVV10's orbitals, which they then hold still. Their energies and forces, of which VASP can warn, aren't used. HSE06's exact exchange is on VASP's coarser grid (PRECFOCK = Fast), which by an estimate puts about 1% of such cases off by 0.02 to 0.05 eV, or over 10% of a small value.", "search": "Paths were searched with the potential PET-MAD (PET-MAD-S 1.6, learned from r²SCAN without spin), with D3(BJ) added. From 1 choice of reacting atoms it relaxed 179 poses with the bonds half made, tried to climb from 35 of them to saddles, and drove the bonds from 16 other starts, and found 39 paths, repeats included. 6 of the lowest paths were then tried in DFT. The record gives one that runs downhill from the gas if there is one, and otherwise the lowest, preferring those without side reactions. Each saddle has a negative curvature in DFT, and was followed down on both sides. A lower path, or another reaction altogether, may exist. Any barrier between the gas and the path's start wasn't searched for in DFT. Beside those counts, a second search from 40 new starts, with another learned potential, offered DFT one further path. The path that is given came from it. The lowest product was also sought by a second search, from new starts.", "zero_point_terms": "They are harmonic, from the vibrations of 11 atoms at and around the reacting bonds, with all the others held. DFT's are from central differences of 0.03 Å, which soften the turning of an X–H, so that a free H₂'s or HF's reads up to about 200i cm⁻¹. "}, "known_errors": ["Where 17 saddles from the same search were set against experiments, mostly for small molecules on silicon and metals, r²SCAN+rVV10's energy from the gas was off by 0.38 eV on average (70% of their mean size), and too low in 16. Against seven measured activation energies of eliminations from silanes, halodisilanes and germanes in the gas, r²SCAN+rVV10 with zero-point terms was off by 0.18 eV on average (8%), and missed our mark on the changes between like reactions (0.28 eV off, or about 100% of their mean size). On those molecules ωB97M-V (7%) and CCSD(T) (5%) met our marks. The highest step of one atom's removal didn't predict the measured activation energies of eight whole etches of Si and SiO₂, and missed our mark. Three of those, all by halogens or their atoms, had a stage for which no path to a stable product was found, and the other five were off by 0.8 eV on average (about 80%). These checks, and any counts of repeated searches, are from calculations in our DFT code, another code. The quickest 26 of 28 steps that were searched afresh in both codes had the same sort of outcome, though in one a search found only a part of the path. Their r²SCAN+rVV10 barriers and other energies differed by a mean 0.018 eV (under 2%), and by at most 0.05 eV but for two reaction energies (0.13 and 0.28 eV), whose searches probably found different products. The other 2 weren't compared.", "In a random 44 steps with a whole barrier, a harder search from another seed moved that by a mean 0.04 eV (3%), and lowered no highest saddle by over 0.05 eV, but in two it found only a barrier 0.3 or 0.5 eV (5 or 48%) higher. Of eight with a partial or stray path, it lowered one by 1.05 eV (75% of those barriers' mean). Of 11 with no barrier, it gave a saddle in one. ", "Energies are electronic ones, extrapolated to no smearing, with no zero-point, thermal or entropy terms and no spin–orbit coupling. They hold for this slab and coverage, and the slab's size wasn't varied for this case.", "A surface that earlier steps prepared may not be in its lowest form. "], "doubts": ["Some of these results are doubtful; see the notes after them."], "reacting_bonds": {"mechanism_searched": "The reacting Si atom gains OCHO, and the O atom from which it parts gains H.", "site_and_mechanism": "directly", "bonds_to_form": ["Si85–O150", "O78–H151"], "bonds_to_break": ["O148–H151", "Si85–O78"]}, "outcome": "Three saddles were found on the path.", "values": [{"quantity": "barrier", "definition": "The energy of saddle 3 less that of the adsorbed complex. It's the path's largest rise from a minimum to a later saddle. The path itself starts 0.46 eV above the latter, and no barrier between those two was calculated. Each method takes its own largest such value, among the sound states that it calculated, so in RPBE it's from the adsorbed complex to saddle 2.", "eV": {"r²SCAN+rVV10": 1.37, "HSE06-D3(BJ)": 1.53, "rev-vdW-DF2": 1.44, "RPBE": 1.99}}, {"quantity": "saddle's energy from the gas", "definition": "The energy of saddle 3 less that of the reactants apart. It's negative where the saddle lies below the gas's level. Each method takes its own largest such value, among the sound states that it calculated, so in RPBE it's from the reactants apart to saddle 2.", "eV": {"r²SCAN+rVV10": 0.59, "HSE06-D3(BJ)": 0.79, "rev-vdW-DF2": 0.72, "RPBE": 1.75}}, {"quantity": "reverse barrier", "definition": "The energy of saddle 3 less that of the path's end. It's the largest such rise on the way back from the path's end. Each method takes its own largest such value, among the sound states that it calculated, so in RPBE it's from the path's end to saddle 2.", "eV": {"HSE06-D3(BJ)": 0.85, "rev-vdW-DF2": 0.84, "RPBE": 1.61}}, {"quantity": "largest rise", "definition": "Each method's own largest rise from one state to a later one, between the reactants and the products, among the states that it calculated. In r²SCAN+rVV10 it's from the adsorbed complex to saddle 3.", "eV": {"r²SCAN+rVV10": 1.37, "HSE06-D3(BJ)": 1.53, "rev-vdW-DF2": 1.44, "RPBE": 1.99}}, {"quantity": "adsorption energy", "definition": "The energy of the adsorbed complex less that of the reactants apart. It's negative where the gas binds, before it reacts. Only places near the reacting sites were searched.", "eV": {"r²SCAN+rVV10": -0.79, "HSE06-D3(BJ)": -0.74, "rev-vdW-DF2": -0.72, "RPBE": -0.24}}, {"quantity": "reaction energy", "definition": "The energy of the products apart less that of the reactants apart. It's negative where the step releases energy. The surface after was relaxed from this path's end, and may not be in its lowest form.", "eV": {"r²SCAN+rVV10": 0.43, "HSE06-D3(BJ)": 0.39, "rev-vdW-DF2": 0.28, "RPBE": -0.38}}, {"quantity": "reaction energy before anything leaves"}, {"quantity": "desorption energy of what leaves"}], "notes": ["Where two minima follow each other on the path, the saddle between them wasn't located. They can differ in conformation or in bonding.", "A separate search over sites and conformers found no product of this equation alone that lies more than 0.05 eV below this path's.", "The first search's path had its top at +0.59 eV from the reactants apart in r²SCAN+rVV10, and a saddle at which none of the step's bonds was clearly changing. So the search was repeated from another seed. That gave a path whose saddles and end reach +0.59 eV, and whose reaction energy, with any further reactions, is +0.43 eV. It was less sound or not clearly better, so this record gives the first. The first's reaction energy is +0.43 eV."], "states": {"about": "All of these are r²SCAN+rVV10's, unless a key names another method. An atom's number is its place in the cell, and a bonded neighbour is any atom within about 1.3 times the sum of the covalent radii, which at a saddle can be a mere contact. Energies count from the surface before the step, with any arriving gas far away. An imaginary wavenumber is from DFT's curvature along a direction that the optimiser's model gave, so its size is roughly a lower limit. Stiff vibrations are the harmonic ones above 1300 cm⁻¹, of the atoms around the reacting bonds alone. A slab's gap and edges are those of the whole thin slab at its k-points, surface states and underside included, so they aren't the material's own. Where a molecule has no bound empty level, its LUMO is a state of its box. The dipole is the whole cell's, and is positive where its positive end is on top. Bader's charges are from VASP's smooth valence density, in basins that critic2 found, and in tests lay up to 0.23 e from those of our DFT code (about 6% of Si's, and 10% of H's). ", "in_order": [{"state": "the surface before the step", "is": "a minimum", "lengths_Å": {"Si85–O78": 1.58}, "bonded_neighbours_Å": {"O78": "Si85 1.58, Si66 1.62", "Si85": "F145 1.57, F146 1.58, F144 1.60, O78 1.58"}, "bader_charges_e": {"O78": -1.63, "Si85": 3.28}, "gap_eV": {"r²SCAN+rVV10": 6.26, "HSE06-D3(BJ)": 7.45}, "band_edges_from_the_vacuum_eV": {"r²SCAN+rVV10": {"highest_filled": -8.18, "lowest_empty": -1.93}, "HSE06-D3(BJ)": {"highest_filled": -9.12, "lowest_empty": -1.67}}, "dipole_e_Å": -0.07, "angles_deg": {"Si85–O78–Si66": 161}}, {"state": "the arriving gas", "is": "a molecule of CH₂O₂", "lengths_Å": {"O148–H151": 0.97}, "stiff_vibrations_per_cm": [1392, 1813, 3029, 3675], "bonded_neighbours_Å": {"O148": "H151 0.97, C149 1.34", "O150": "C149 1.20", "H151": "O148 0.97"}, "bader_charges_e": {"O148": -1.19, "O150": -1.2, "H151": 0.64}, "homo_lumo_gap_eV": {"r²SCAN+rVV10": 6.05, "HSE06-D3(BJ)": 7.46}}, {"state": "the adsorbed complex", "is": "a minimum off the path, the lowest that was found with the gas whole, which may lie at another site", "energy_eV": -0.79, "lengths_Å": {"O148–H151": 1.0, "H151–O136": 1.71, "O150–H138": 1.77}, "stiff_vibrations_per_cm": [1389, 1441, 1737, 3028, 3173], "bonded_neighbours_Å": {"O136": "H142 0.99, Si90 1.62", "H138": "O132 0.98", "O148": "H151 1.00, C149 1.31", "O150": "C149 1.22", "H151": "O148 1.00"}, "bader_charges_e": {"O136": -1.52, "H138": 0.69, "O148": -1.24, "O150": -1.23, "H151": 0.69, "sum over the atoms from the gas": -0.01}, "gap_eV": {"r²SCAN+rVV10": 5.71, "HSE06-D3(BJ)": 6.91}, "dipole_e_Å": 0.02}, {"state": "the path's start", "is": "a minimum", "energy_eV": -0.33, "lengths_Å": {"Si85–O150": 4.24, "O78–H151": 3.36, "O148–H151": 0.98, "Si85–O78": 1.6}, "other_bonds_since_the_reactants": "O77–Si85 formed"}, {"state": "saddle 1", "is": "a saddle", "energy_eV": 0.46, "lengths_Å": {"Si85–O150": 2.38, "O78–H151": 2.91, "O148–H151": 0.99, "Si85–O78": 1.65}, "angles_deg": {"O78–Si85–O150": 85, "O148–H151–O78": 117, "Si85–O78–H151": 71}, "stiff_vibrations_per_cm": [1371, 1427, 1745, 3085, 3412], "bonded_neighbours_Å": {"O78": "Si66 1.61, Si85 1.65", "Si85": "F145 1.59, F146 1.60, F144 1.68, O78 1.65, O77 2.00", "O148": "H151 0.99, C149 1.32", "O150": "C149 1.21", "H151": "O148 0.99"}, "bader_charges_e": {"O78": -1.62, "Si85": 3.28, "O148": -1.25, "O150": -1.22, "H151": 0.71}, "gap_eV": {"r²SCAN+rVV10": 5.66, "HSE06-D3(BJ)": 7.11}, "dipole_e_Å": 0.22, "other_bonds_since_the_reactants": "O77–Si85 formed"}, {"state": "intermediate 1", "is": "a minimum", "energy_eV": 0.01, "lengths_Å": {"Si85–O150": 1.96, "O78–H151": 3.66, "O148–H151": 0.99, "Si85–O78": 1.67}, "other_bonds_since_the_reactants": "O77–Si85 formed"}, {"state": "intermediate 2", "is": "a minimum", "energy_eV": 0.33, "lengths_Å": {"Si85–O150": 1.9, "O78–H151": 1.65, "O148–H151": 1.02, "Si85–O78": 1.75}, "other_bonds_since_the_reactants": "O77–Si85 formed"}, {"state": "saddle 2", "is": "a saddle", "energy_eV": 0.39, "lengths_Å": {"Si85–O150": 1.82, "O78–H151": 1.22, "O148–H151": 1.21, "Si85–O78": 1.87}, "angles_deg": {"O78–Si85–O150": 87, "O148–H151–O78": 163, "Si85–O78–H151": 96}, "imaginary_wavenumber_per_cm": 429, "stiff_vibrations_per_cm": [1383, 1390, 1675, 1742, 3135], "bonded_neighbours_Å": {"O78": "H151 1.22, Si66 1.65, Si85 1.87", "Si85": "F145 1.62, F146 1.64, F144 1.66, O150 1.82, O78 1.87, O77 1.92", "O148": "H151 1.21, C149 1.26", "O150": "C149 1.27, Si85 1.82", "H151": "O148 1.21, O78 1.22"}, "bader_charges_e": {"O78": -1.54, "Si85": 3.3, "O148": -1.22, "O150": -1.33, "H151": 0.65}, "gap_eV": {"r²SCAN+rVV10": 5.56, "HSE06-D3(BJ)": 6.99}, "dipole_e_Å": -0.06, "other_bonds_since_the_reactants": "O77–Si85 formed"}, {"state": "intermediate 3", "is": "a minimum", "energy_eV": 0.33, "lengths_Å": {"Si85–O150": 1.76, "O78–H151": 1.03, "O148–H151": 1.54, "Si85–O78": 2.04}, "other_bonds_since_the_reactants": "O77–Si85 formed"}, {"state": "saddle 3", "is": "a saddle", "energy_eV": 0.59, "lengths_Å": {"Si85–O150": 1.67, "O78–H151": 0.98, "O148–H151": 1.75, "Si85–O78": 2.85}, "angles_deg": {"O78–Si85–O150": 73, "O148–H151–O78": 163, "Si85–O78–H151": 78}, "stiff_vibrations_per_cm": [1407, 1710, 3096, 3492], "bonded_neighbours_Å": {"O78": "H151 0.98, Si66 1.62", "Si85": "F146 1.56, F145 1.57, F144 1.60, O150 1.67", "O148": "C149 1.21", "O150": "C149 1.33, Si85 1.67", "H151": "O78 0.98"}, "bader_charges_e": {"O78": -1.49, "Si85": 3.27, "O148": -1.22, "O150": -1.39, "H151": 0.68}, "gap_eV": {"r²SCAN+rVV10": 5.48, "HSE06-D3(BJ)": 6.91}, "dipole_e_Å": 0.24}, {"state": "the path's end", "is": "a minimum", "lengths_Å": {"Si85–O150": 1.67, "O78–H151": 0.97, "O148–H151": 3.55, "Si85–O78": 3.93}, "stiff_vibrations_per_cm": [1393, 1774, 3045, 3558], "bonded_neighbours_Å": {"O78": "H151 0.97, Si66 1.61", "Si85": "F146 1.56, F144 1.56, F145 1.57, O150 1.67", "O148": "C149 1.20", "O150": "C149 1.33, Si85 1.67", "H151": "O78 0.97"}, "bader_charges_e": {"O78": -1.5, "Si85": 3.28, "O148": -1.2, "O150": -1.38, "H151": 0.69}, "gap_eV": {"r²SCAN+rVV10": 5.82, "HSE06-D3(BJ)": 7.22}, "dipole_e_Å": 0.18}, {"state": "the surface after the step", "is": "a minimum", "lengths_Å": {"O78–H151": 0.98}, "stiff_vibrations_per_cm": [3430], "bonded_neighbours_Å": {"O78": "H151 0.98, Si66 1.63", "H151": "O78 0.98"}, "bader_charges_e": {"O78": -1.5, "H151": 0.7}, "gap_eV": {"r²SCAN+rVV10": 6.24, "HSE06-D3(BJ)": 7.42}, "band_edges_from_the_vacuum_eV": {"r²SCAN+rVV10": {"highest_filled": -8.13, "lowest_empty": -1.9}, "HSE06-D3(BJ)": {"highest_filled": -9.07, "lowest_empty": -1.65}}, "dipole_e_Å": -0.03}, {"state": "the leaving gas", "is": "a molecule of SiCHO₂F₃", "lengths_Å": {"Si85–O150": 1.64}, "stiff_vibrations_per_cm": [1378, 1805, 3058], "bonded_neighbours_Å": {"Si85": "F146 1.56, F145 1.56, F144 1.56, O150 1.64", "O148": "C149 1.19", "O150": "C149 1.36, Si85 1.64"}, "bader_charges_e": {"Si85": 3.28, "O148": -1.17, "O150": -1.39}, "homo_lumo_gap_eV": {"r²SCAN+rVV10": 5.91, "HSE06-D3(BJ)": 7.35}}]}, "structures": {"about": "Positions in Å of the reacting groups and the atoms that hold them, with the vacuum along +z. The minima and saddles are r²SCAN+rVV10's. The slab is periodic in its plane, so two bonded atoms may be printed a cell apart.", "the path's start": "Si66 4.14 0.96 12.49; O77 1.25 -0.83 13.16; O78 3.70 -0.07 13.65; Si85 2.74 -0.86 14.65; F144 3.77 -0.89 15.94; F145 2.66 -2.42 14.45; F146 1.59 -0.10 15.44; O148 3.99 1.61 17.31; C149 2.93 2.25 17.83; O150 1.79 1.88 17.74; H151 3.70 0.76 16.90; H152 3.26 3.16 18.34", "saddle 1": "Si66 4.07 0.83 12.64; O77 1.14 -0.87 13.41; O78 3.51 -0.13 13.82; Si85 2.65 -1.24 14.67; F144 3.86 -1.45 15.82; F145 2.88 -2.62 13.90; F146 1.48 -1.68 15.68; O148 4.15 0.87 17.08; C149 2.88 1.18 16.87; O150 2.14 0.59 16.11; H151 4.32 0.02 16.61; H152 2.57 2.05 17.45", "saddle 2": "Si66 4.11 0.85 12.61; O77 1.10 -0.94 13.55; O78 3.58 -0.04 13.90; Si85 2.51 -1.29 14.79; F144 3.79 -1.53 15.82; F145 2.93 -2.47 13.77; F146 1.50 -2.23 15.67; O148 3.86 1.17 15.95; C149 2.68 0.96 16.34; O150 1.91 0.10 15.81; H151 3.89 0.59 14.90; H152 2.30 1.52 17.19", "saddle 3": "Si66 4.21 0.99 12.49; O77 1.06 -0.93 13.48; O78 3.98 -0.05 13.72; Si85 2.40 -1.69 15.43; F144 3.66 -1.94 16.37; F145 2.88 -2.45 14.14; F146 1.16 -2.42 16.04; O148 4.02 0.95 16.23; C149 2.83 0.80 16.43; O150 2.07 -0.11 15.82; H151 4.17 0.33 14.59; H152 2.26 1.41 17.13", "the path's end": "Si66 4.16 0.94 12.49; O77 1.27 -0.83 13.08; O78 3.79 -0.01 13.74; Si85 2.43 -2.56 16.42; F144 3.47 -3.28 17.32; F145 2.92 -2.40 14.94; F146 0.97 -3.08 16.60; O148 4.46 -0.47 16.85; C149 3.33 -0.18 17.11; O150 2.28 -0.99 16.99; H151 2.98 -0.55 13.62; H152 3.03 0.80 17.51"}, "notes_on_the_results": {"doubts": ["The path's start lies 0.46 eV above the adsorbed complex. No path up to it was converged, so a higher saddle may lie there.", "At saddle 3 none of the step's own bonds is clearly forming or breaking: each is either well beyond a bond's length or little changed by the unstable mode, in which Si85 moves most. So it's either a very loose saddle or that of another motion on the way, such as a group's turning. Values that rest on it are this path's, and a better path may lie lower."]}, "run_times": ["search for the lowest product with the learned potential PET-MAD and D3(BJ), 2 runs (147 to 152 atoms): 398 to 991 s each on 16 vCPUs (AMD EPYC, Intel Xeon).", "relaxations with the learned potential PET-MAD and D3(BJ) (147 atoms): 961 s on 8 vCPUs (AMD EPYC).", "search for the step's paths with the learned potential PET-MAD and D3(BJ), 2 runs (152 atoms): 10,966 to 24,116 s each on 16 vCPUs (AMD EPYC, Intel Xeon).", "starts for a second search with the learned potential PET-MAD and D3(BJ), 2 runs (152 atoms): 562 to 654 s each on 8 vCPUs (AMD EPYC, Intel Xeon).", "searches for saddles and their ends with a learned potential, and not DFT, 2 runs (152 atoms): 100 to 153 s each on one shared H100.", "single points on a second search's paths with the learned potential PET-MAD and D3(BJ), 2 runs (152 atoms): 324 to 327 s each on 4 vCPUs (AMD EPYC).", "first guesses at the step's saddles with the learned potential PET-MAD and D3(BJ) (152 atoms): 655 s on 16 vCPUs (AMD EPYC).", "relaxations with a learned potential, and not DFT (144 atoms): 52 s on one shared H100.", "checks of the proposed structures with the learned potential PET-MAD and D3(BJ) (152 atoms): 63 s on 8 vCPUs (Intel Xeon).", "single points of a molecule or a capped cluster in HSE06-D3(BJ), ωB97M-V, r²SCAN+rVV10, in a triple-zeta basis, in PySCF, 3 runs (5 to 15 atoms): 19 to 98 s each on 8 vCPUs (AMD EPYC, Intel Xeon).", "CCSD(T) of a molecule or a capped cluster in a triple-zeta basis, with MP2 in a quadruple-zeta one, in PySCF, 2 runs (8 to 15 atoms): 97 to 386 s each on 16 vCPUs (Intel Xeon).", "CCSD(T) of a molecule or a capped cluster in a triple-zeta basis, with MP2 in a quadruple-zeta one, in PySCF (5 atoms): 14 s on 8 vCPUs (AMD EPYC)."]}